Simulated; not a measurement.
{"formula": "Sn(AsO4)F", "space_group": "Pnma", "property": "lattice thermal conductivity", "of": {"temperature_K": 300}, "method": {"name": "the phonons' Boltzmann equation by relaxation times, with three-phonon and isotope scattering, and wave-like tunnelling between branches, on forces from r²SCAN", "program": "The DFT code and phono3py 4.13, with our own scripts for the force constants", "known_error": "In our tests near 300 K, some in PBEsol, crystals that were too anharmonic for this method or had imaginary modes came out at 0.3 to 4 times the measured value."}, "notes": ["The crystal is taken as perfectly ordered, and any mixing of its elements on one kind of site, as in a solid solution, would usually lower the conductivity, and greatly if their masses differ widely.", "An element's sites are numbered in the order in which the structure lists them.", "Wavevectors q are in the reciprocal axes of the conventional cell.", "The values leave out spin–orbit coupling.", "The remaining notes are on the crystal's structure and ground state.", "The gap in r²SCAN is typically 20 to 30% too narrow, by our tests."], "caution": "Some of these results are doubtful; see the notes after them.", "values": {"conductivity_W_per_m_K": null}, "structure": {"cell": {"a": 7.867, "b": 6.596, "c": 7.503}, "sites": [["Sn", "4c", 0.1234, 0.25, 0.2479], ["As", "4c", 0.3732, 0.25, 0.8711], ["O", "4c", 0.0532, 0.25, 0.5062], ["O", "4c", 0.1934, 0.25, 0.9911], ["O", "8d", 0.1262, 0.5519, 0.2312], ["F", "4c", 0.3732, 0.25, 0.3324]], "relaxed_in": "r²SCAN", "starting_structure": "a guess, made by putting other elements into another crystal's structure, and relaxing or resizing it with learned potentials"}, "ground_state": {"method": "r²SCAN", "program": "dft", "energy_above_hull_meV_per_atom": 0, "magnetic_order": "none"}, "notes_on_the_results": {"notes": ["The conductivity isn't settled, since the fitted force constants give imaginary phonons, among them one of 22i cm⁻¹ at q = (0, 0, 1/3) (in the Brillouin zone of Pnma), with 74% of its kinetic energy on O (37% on O3 and 26% on O1) and 13% on F, so the crystal may be unstable at 0 K in this method, though the error from the fit or the k-points can be as large in a soft mode.", "With the imaginary modes simply left out, phono3py gives 2.9 W/(m K) at 300 K, as a mean over directions, with principal values from 1.4 to 4.2. That is by relaxation times and tunnelling, and without four-phonon scattering. It may be far off, and counts as no value. In our test in DFT, five real crystals with modes of up to 110i cm⁻¹ came out at 0.3 to 1.9 times their measured conductivities.", "In its harmonic spectrum, by frozen waves, a mode at Γ or on the zone's boundary is too soft, beside the calculation's noise, to be sure of its frequency or that it's real."]}, "run_times": {"this_property": ["Drawing of randomly displaced supercells: 2 s on 4 vCPUs (AMD EPYC).", "r²SCAN single point, 54 runs: from 10 s (112 atoms, 2 k-points) to 43 s (140 atoms, 2×2×2 k-mesh) on 16 vCPUs (AMD EPYC), summing to 15 min.", "r²SCAN DFPT permittivity and Born charges with their ground state (28 atoms, 36 k-points, further k-points of its own for the field's response): 40 s on 16 vCPUs (AMD EPYC).", "phono3py, harmonic phonons, after a fit of force constants to given forces (28 atoms, 175 q-points): 2.8 min on 16 vCPUs (AMD EPYC).", "phono3py, phonon Boltzmann transport by relaxation times with three-phonon scattering, after a fit of force constants to given forces (28 atoms, 175 q-points): 4.5 min on 16 vCPUs (AMD EPYC).", "Together these used 6.2 vCPU-hours."]}}